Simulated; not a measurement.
{"formula": "ZrCoCu", "space_group": "Cmcm", "property": "orbital make-up of the electronic states", "method": {"name": "r²SCAN, with Löwdin's projections of the states", "program": "our DFT code", "known_error": "In our tests on 61 crystals, our DFT code and VASP agreed within 0.05 eV on a centre and 1 point on a share nine times in ten, but another choice of orbitals often changes a share by 10 to 60% of itself, and typically moves a centre by 0.1 eV, or by 0.3 for an early metal's d and 0.7 for a metal's p."}, "notes": ["Our DFT code projects the states on free atoms' orbitals, made orthogonal by Löwdin's method, and our own script averages over energy, so counts and shares are approximate.", "A shell's centre is the mean energy of the middle 80% of its filled states, over all its element's atoms, and its marks are the means around their 10% and 90% points. Its count includes its share of the bonds, so a formally empty shell has one too.", "Energies are from the Fermi level, and states are counted down to −12 eV, or −17 for Zr 4d. A shell may have gaps between its marks, so its centre is a mean and needn't be a level. Weight in a distant band can pull a mark far out, and the centre too.", "Densities of states are of both spins, and are converged to about 5%, except beside narrow peaks and in dips. Those at the Fermi level are averaged over about 0.1 eV, so beside a steep edge they take in its tail.", "The rest of the states lies in shells that aren't named, such as most elements' outer s, or in no orbital, as between the atoms. Most metals' empty p shells aren't projected on, so their neighbours' counts and shares take in part of that weight.", "The remaining notes are on the crystal's structure and ground state.", "r²SCAN puts the magnetic metals Cr, Fe and Co too low in energy beside many of their compounds, so one that has been made can seem unstable, most of all where that element is among its competing phases."], "values": {"filled_shells": {"Zr 4d": {"electrons_per_atom": 3.2, "centre_eV": -2.24, "lower_mark_eV": -4.5, "upper_mark_eV": -0.5}, "Co 3d": {"electrons_per_atom": 8.0, "centre_eV": -1.52, "lower_mark_eV": -3.3, "upper_mark_eV": -0.7}, "Cu 3d": {"electrons_per_atom": 9.7, "centre_eV": -3.29, "lower_mark_eV": -4.2, "upper_mark_eV": -1.7}}, "states_at_the_fermi_level_per_eV_per_atom": 0.73, "mean_states_per_eV_per_atom_in_ranges_from_the_fermi_level": {"−1.5 to 0 eV": 1.59, "−0.3 to 0 eV": 0.73, "0 to 0.3 eV": 0.65, "0 to 1.5 eV": 0.69}, "shares_at_the_fermi_level_percent": {"Zr 4d": 41, "Co 3d": 29, "Cu 3d": 8, "the rest": 22}, "states_at_the_fermi_level_per_eV_per_atom_of_its_element": {"Zr 4d": 0.89, "Co 3d": 0.64, "Cu 3d": 0.18}}, "structure": {"cell": {"a": 3.949, "b": 8.858, "c": 4.962}, "sites": [["Zr", "4c", 0, 0.2953, 0.25], ["Co", "4c", 0, 0.5969, 0.25], ["Cu", "4a", 0, 0, 0]], "relaxed_in": "r²SCAN", "starting_structure": "a calculated one from the Alexandria database"}, "ground_state": {"method": "r²SCAN", "program": "our DFT code", "energy_above_hull_meV_per_atom": 90, "magnetic_order": "none"}, "notes_on_the_results": {"notes": ["Within 1.5 eV of the Fermi level the density of states, per eV and atom and averaged over about 0.1 eV, is highest (2.97) at −1.20 eV. It stays above half of that from −1.93 to −0.83 eV, which reaches beyond those 1.5 eV. Within 1.5 eV of the Fermi level it is lowest (0.51) at +0.45 eV."]}, "run_times": {"this_property": ["Our DFT code, r²SCAN single point with density of states (6 atoms, 700 k-points, 4,212-point k-mesh for the density of states): 21 s on 16 vCPUs (AMD EPYC)."]}}